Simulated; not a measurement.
{"formula": "Lu2Cu(SO4)2(TeO3)2", "space_group": "P-1", "property": "electronic permittivity and Born charges", "method": {"name": "HSE06 perturbation theory, with the ions held, on the structure from r²SCAN, in its magnetic order", "program": "dft", "known_error": "In our tests of HSE06 on 15 magnetic insulators, beside four in which it gave no value or didn't finish, the electronic permittivity was typically 6% from the measured one, and no crystal's mean error was much over 10%, except in two compounds of Eu, whose values were 20 and 51% too high."}, "notes": ["The indices and the reflectance, at normal incidence, hold well below the gap and above the vibrations, and the polarisability is by Clausius and Mossotti's relation. A single permittivity is a mean over directions, and the single index and the reflectance follow from the mean electronic permittivity. The principal indices are listed lowest first, and the birefringence is their spread.", "Tensors have x along a and y in the plane of a and b, and a Born tensor is that of the atom at its site's listed position, with a row for each direction of the field. An element's sites are numbered in the structure's order.", "The structure's stability wasn't tested in HSE06.", "The values leave out spin–orbit coupling.", "The remaining notes are on the crystal's structure and ground state.", "r²SCAN can choose the wrong magnetic order, or give one to a crystal that really has none."], "caution": "The crystal's structure or ground state is in some doubt; see the notes after the results.", "values": {"electronic_permittivity": 3.14, "refractive_index": 1.77, "principal_refractive_indices": [1.689, 1.797, 1.827], "birefringence": 0.137, "reflectance_below_the_gap": 0.078, "electronic_polarisability_Å3_per_formula_unit": 29.3, "electronic_permittivity_tensor": [[3.31, 0, -0.06], [0, 3.04, 0.19], [-0.06, 0.19, 3.07]], "born_charges_e": [{"site": "Lu", "mean": 4.05, "tensor": [[4.09, 0.08, 0.24], [0.1, 3.96, -0.17], [-0.15, 0.39, 4.11]]}, {"site": "Cu", "mean": 2.04, "tensor": [[2.62, -0.31, -0.19], [0.05, 1.69, 0.36], [-0.03, -0.08, 1.81]]}, {"site": "Te", "mean": 3.54, "tensor": [[4.06, 0.03, -0.31], [-0.18, 3.24, 0.87], [-0.26, 0.88, 3.32]]}, {"site": "S", "mean": 4.04, "tensor": [[3.98, 0.24, -0.08], [0.28, 4.34, -0.37], [0.22, -0.55, 3.8]]}, {"site": "O1", "mean": -1.63, "tensor": [[-1.27, 0.03, -0.14], [0.05, -1.49, 0.75], [-0.22, 0.71, -2.13]]}, {"site": "O2", "mean": -1.9, "tensor": [[-2.82, 1.03, -0.67], [0.52, -1.13, 0.07], [-0.25, -0.05, -1.75]]}, {"site": "O3", "mean": -1.86, "tensor": [[-2.22, -0.95, 0.61], [-1.03, -2.0, 0.32], [0.56, 0.27, -1.37]]}, {"site": "O4", "mean": -1.7, "tensor": [[-1.01, -0.14, -0.07], [-0.22, -2.64, -0.74], [-0.12, -0.65, -1.46]]}, {"site": "O5", "mean": -1.74, "tensor": [[-2.34, 0.73, -0.58], [0.74, -1.45, 0.37], [-0.52, 0.36, -1.42]]}, {"site": "O6", "mean": -1.99, "tensor": [[-1.59, -0.2, 0.81], [0.14, -1.97, -1.01], [0.79, -0.54, -2.42]]}, {"site": "O7", "mean": -1.83, "tensor": [[-2.18, -0.69, 0.29], [-0.43, -1.71, -0.27], [-0.05, -0.76, -1.59]]}]}, "structure": {"cell": {"a": 5.331, "b": 8.102, "c": 8.128, "alpha": 114.96, "beta": 105.7, "gamma": 96.92}, "sites": [["Lu", "2i", 0.3269, 0.2666, 0.4659], ["Cu", "1a", 0, 0, 0], ["Te", "2i", 0.3738, 0.7365, 0.859], ["S", "2i", 0.0924, 0.7719, 0.2717], ["O", "2i", 0.0348, 0.2549, 0.9246], ["O", "2i", 0.0584, 0.8061, 0.773], ["O", "2i", 0.1079, 0.321, 0.6759], ["O", "2i", 0.1992, 0.9745, 0.416], ["O", "2i", 0.3213, 0.6844, 0.2818], ["O", "2i", 0.3724, 0.5773, 0.6103], ["O", "2i", 0.3851, 0.0742, 0.1499]], "relaxed_in": "r²SCAN", "starting_structure": "a measured one from the Crystallography Open Database"}, "ground_state": {"method": "r²SCAN", "program": "dft", "energy_above_hull_meV_per_atom": 0, "magnetic_order": "antiferromagnetic"}, "notes_on_the_results": {"notes": ["The remaining notes are on the crystal's structure and ground state.", "Without a U, the gap in r²SCAN of a compound with moments on an open d shell can be several times too narrow."]}, "run_times": {"this_property": ["HSE06 single point (42 atoms, 12 k-points, spin-polarised): 79 s on 16 vCPUs (AMD EPYC).", "HSE06 DFPT permittivity and Born charges with their ground state (42 atoms, 12 k-points, further k-points of its own for the field's response, spin-polarised): 17 min on 32 vCPUs (AMD EPYC).", "Together these used 9.2 vCPU-hours."]}}